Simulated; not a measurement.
{"formula": "BaLu2S4", "space_group": "Pnma", "property": "band gap", "method": {"name": "HSE06, without phonons or spin–orbit coupling, but for the values that name the coupling", "program": "dft", "known_error": "In our tests on 150 semiconductors to which it gave 1 to 4 eV, HSE06 missed the measured gap by 0.3 eV on average, and was up to about 1 eV too narrow in ionic ones."}, "structure": {"cell": {"a": 12.17, "b": 3.959, "c": 14.304}, "sites": [["Ba", "4c", 0.241, 0.25, 0.1631], ["Lu", "4c", 0.064, 0.25, 0.3914], ["Lu", "4c", 0.0794, 0.25, 0.8994], ["S", "4c", 0.0819, 0.25, 0.5756], ["S", "4c", 0.2941, 0.25, 0.8426], ["S", "4c", 0.3787, 0.25, 0.5235], ["S", "4c", 0.4757, 0.25, 0.2833]], "relaxed_in": "r²SCAN", "starting_structure": "a measured one from the Crystallography Open Database"}, "values": {"band_gap_eV": 2.59, "gap_type": "direct", "valence_top_at": "Γ", "conduction_bottom_at": "Γ", "least_direct_gap_eV": 2.59, "band_gap_with_spin_orbit_eV": 2.57}, "ground_state": {"method": "r²SCAN", "program": "dft", "energy_above_hull_meV_per_atom": 0, "band_gap_eV": 2.03, "magnetic_order": "none"}, "notes_on_the_results": {"notes": ["The gap with spin–orbit coupling is HSE06's, less the 0.02 eV that the coupling takes from the gap in r²SCAN on this structure."]}, "run_times": {"this_property": ["HSE06 single point with band energies (28 atoms, 12 k-points, bands at 2 k-points): 38 s on 32 vCPUs (AMD EPYC).", "r²SCAN+SOC single point with band energies (28 atoms, 12 k-points, with a search for the band edges over many further k-points): 91 s on 16 vCPUs (AMD EPYC).", "Together these used 45 vCPU-minutes.", "Of these, the runs added for a study of the band edges with spin–orbit coupling (methods run: r²SCAN+SOC) used 24 vCPU-minutes.", "A calculation may also rest on runs that weren't added for it."]}}